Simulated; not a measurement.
{"material": "amorphous Ti₈₃Nb₁₇ oxide", "family": "optical oxide films and glasses", "design": {"base": "Ti", "second": "Nb", "second_percent": 17, "third": null, "third_percent": 0, "fourth": null, "fourth_percent": 0}, "nominal_atomic_percent": {"Nb": 5.51, "O": 67.59, "Ti": 26.9}, "method": "One cell of this glass, which learned potentials quenched from the melt and DFT then relaxed. One cell's values scatter about the glass's. Springs kept the hot anions from pairing. So fast a quench leaves more disorder than a real glass has, and the composition may really crystallise or unmix. VASP then calculated the cells in r²SCAN+rVV10 at one k-point, without spin. A cell counts as relaxed if no force is over 0.15 eV/Å. A learned potential proposes how the ions follow a strain or a field, and directions in which it slides are pinned. That can leave one cell's modulus a fifth too high. The moduli are Voigt's averages, an upper bound. Neighbours are counted within 1.32 times the cation's usual distance to its three nearest anions, and their means are over the cations. The mean bond length averages each kind of bond's median. The formation energy is from the elements' crystals and molecules, whose runs had their own cutoff and k-meshes, with no correction. The electrons' responses are plain r²SCAN's. The spectrum is of independent electrons on a finer mesh, with the empty bands raised by HSE06's shift. Tauc's line is fitted where α is 30,000 to 200,000 per cm, and no gap is given where it ends well below the cells' lowest transitions. The index is at 633 nm, from ε∞ in a finite field, with that spectrum's dispersion.", "check_against_measurements": {"summary": "Against measurements on dense films and bulk glasses of oxides and oxynitrides, this method's mean error, and its root-mean-square error in a change, were: density 1% low and 5% (45 cases); Young's modulus 18% low and 21% (29 cases); index 1% high and 3% (34 cases); dielectric constant κ 3% low and 37% (76 cases); Tauc gap 13% low and 23% (31 cases, and 1 with no value). Over amorphous materials of all sorts, they were 1% high and 2% for 50 bond lengths, and 1% high and 13% for 53 coordination numbers. No formation energy or thermal conductivity was compared.", "properties": {"density": {"bar": "met", "least_change_taken_as_resolved": "12%"}, "Young's modulus": {"bar": "missed, with an error in a change of 21% (23% among films), against a bar of 11% and 64% for predicting no change", "least_change_taken_as_resolved": "26%"}, "refractive index": {"bar": "missed, with an error in a change of 4.1% among films, against a bar of 3.5% and 19% for predicting no change", "least_change_taken_as_resolved": "7%"}, "dielectric constant κ": {"bar": "missed, with an error in a change of 37% (45% among films), against a bar of 15% and 90% for predicting no change", "least_change_taken_as_resolved": "57%"}, "Tauc gap": {"bar": "missed, with an error in a change of 23%, against a bar of 9% and 39% for predicting no change", "least_change_taken_as_resolved": "26%"}, "mean bond length": {"bar": "missed, with an error in a change of 2.7% among films, against a bar of 2% and 22% for predicting no change", "least_change_taken_as_resolved": "4%"}, "mean coordination number": {"bar": "missed, with an error in a change of 13% (15% among films), against a bar of 10% and 69% for predicting no change", "least_change_taken_as_resolved": "17%"}}}, "atoms_in_the_cell": {"Nb": 6, "O": 69, "Ti": 27}, "density_g_per_cm3": 3.924, "youngs_modulus_gpa": 104.899, "mean_coordination": 5.545, "mean_bond_length_angstrom": 1.931, "formation_energy_ev_per_atom": -3.183, "bulk_modulus_gpa": 80.385, "shear_modulus_gpa": 40.896, "failures": [], "structure_from_the_learned_potential": {"cubic_cell_side_angstrom": 10.736, "positions_angstrom": {"Nb": [[8.79, 7.389, 5.07], [0.01, 3.498, 5.289], [0.447, 0.245, 6.327], [3.772, 6.713, 1.414], [1.457, 8.355, 3.999], [6.862, 4.494, 8.936]], "O": [[1.184, 9.385, 2.398], [5.669, 8.075, 8.196], [1.43, 6.704, 5.413], [8.396, 5.864, 4.125], [4.094, 10.317, 0.981], [2.2, 4.144, 5.658], [7.223, 8.651, 0.832], [4.591, 4.413, 8.668], [1.589, 1.319, 1.519], [2.065, 5.301, 8.03], [4.238, 2.598, 1.375], [9.46, 1.275, 6.9], [4.99, 7.692, 2.49], [0.458, 4.583, 3.804], [4.644, 1.058, 7.118], [3.132, 7.793, 8.762], [10.58, 3.666, 1.105], [6.071, 3.639, 10.427], [0.428, 7.533, 8.506], [8.195, 4.723, 1.735], [4.623, 4.994, 1.629], [7.069, 0.221, 7.236], [6.274, 4.249, 3.956], [4.246, 5.978, 6.768], [2.604, 3.712, 2.986], [8.945, 3.409, 4.938], [10.687, 8.95, 10.502], [9.305, 10.702, 9.302], [6.557, 0.35, 1.417], [6.803, 5.261, 7.067], [3.293, 8.285, 4.349], [5.514, 9.935, 3.38], [10.671, 2.145, 3.367], [2.467, 2.793, 7.947], [9.612, 6.802, 6.564], [10.537, 2.636, 9.09], [1.006, 1.924, 5.705], [8.519, 4.798, 9.642], [4.104, 5.181, 4.265], [1.651, 0.191, 7.751], [7.351, 2.795, 7.903], [2.235, 7.758, 0.466], [3.966, 1.797, 9.792], [7.754, 8.934, 5.564], [4.085, 10.14, 8.819], [2.285, 3.506, 10.567], [8.43, 7.96, 9.046], [9.9, 0.211, 4.709], [6.201, 6.244, 9.619], [0.363, 5.34, 9.9], [9.628, 0.199, 1.335], [10.654, 4.523, 6.882], [6.979, 1.418, 5.145], [1.396, 9.725, 5.224], [2.025, 10.529, 10.378], [10.131, 6.683, 0.958], [4.787, 8.132, 0.116], [3.69, 5.815, 10.369], [9.918, 9.569, 6.964], [5.015, 3.455, 6.23], [5.004, 9.402, 6.058], [7.923, 1.752, 10.221], [4.945, 1.977, 3.642], [6.145, 7.028, 4.95], [10.234, 8.002, 4.081], [7.913, 10.543, 3.648], [6.632, 9.992, 9.553], [7.913, 2.183, 2.785], [2.313, 6.593, 2.705]], "Ti": [[6.19, 2.01, 6.655], [7.842, 0.11, 10.723], [8.238, 10.686, 5.649], [6.417, 0.966, 3.232], [6.794, 8.057, 9.814], [5.595, 9.888, 7.696], [1.025, 2.984, 2.218], [0.676, 6.233, 7.075], [3.428, 4.158, 7.061], [7.986, 4.159, 3.449], [3.282, 9.06, 10.084], [9.272, 0.921, 3.024], [9.497, 5.013, 0.52], [0.636, 7.115, 10.452], [0.639, 10.268, 0.917], [9.047, 1.76, 8.648], [5.713, 5.392, 5.625], [4.272, 3.949, 10.611], [3.23, 1.067, 8.263], [1.233, 3.847, 9.173], [4.519, 3.653, 3.076], [5.643, 9.328, 1.552], [2.28, 5.266, 4.2], [5.074, 8.496, 4.526], [9.851, 8.965, 8.685], [4.428, 6.534, 8.608], [3.3, 1.194, 0.657]]}}, "structure_relaxed_by_dft": {"cubic_cell_side_angstrom": 10.772, "positions_angstrom": {"Nb": [[8.83, 7.412, 5.064], [10.759, 3.528, 5.341], [0.453, 0.241, 6.343], [3.772, 6.74, 1.418], [1.478, 8.369, 4.02], [6.864, 4.498, 8.952]], "O": [[1.206, 9.402, 2.401], [5.669, 8.136, 8.247], [1.456, 6.743, 5.442], [8.41, 5.867, 4.155], [4.13, 10.344, 0.995], [2.176, 4.184, 5.7], [7.217, 8.598, 0.838], [4.608, 4.431, 8.68], [1.579, 1.326, 1.504], [2.109, 5.331, 8.056], [4.202, 2.615, 1.378], [9.473, 1.268, 6.913], [4.975, 7.721, 2.489], [0.437, 4.618, 3.857], [4.683, 1.075, 7.184], [3.138, 7.812, 8.778], [10.674, 3.708, 1.119], [6.067, 3.674, 10.458], [0.427, 7.554, 8.533], [8.255, 4.709, 1.739], [4.575, 5.007, 1.654], [7.11, 0.247, 7.29], [6.294, 4.272, 3.943], [4.273, 6.001, 6.776], [2.593, 3.708, 3.039], [8.959, 3.429, 4.986], [10.736, 8.975, 10.527], [9.322, 10.748, 9.335], [6.629, 0.314, 1.443], [6.815, 5.274, 7.065], [3.323, 8.324, 4.398], [5.559, 9.953, 3.391], [10.701, 2.168, 3.413], [2.499, 2.803, 7.943], [9.7, 6.839, 6.536], [10.56, 2.634, 9.09], [0.973, 1.951, 5.779], [8.528, 4.765, 9.678], [4.105, 5.16, 4.301], [1.657, 0.184, 7.782], [7.376, 2.816, 7.908], [2.235, 7.749, 0.454], [3.929, 1.792, 9.841], [7.82, 8.958, 5.594], [4.069, 10.177, 8.846], [2.298, 3.588, 10.519], [8.459, 8.009, 9.055], [9.935, 0.215, 4.744], [6.242, 6.27, 9.598], [0.346, 5.358, 9.883], [9.666, 0.201, 1.35], [10.712, 4.537, 6.961], [6.979, 1.397, 5.168], [1.395, 9.776, 5.213], [2.041, 10.528, 10.443], [10.129, 6.69, 0.912], [4.785, 8.151, 0.11], [3.76, 5.851, 10.391], [9.97, 9.618, 7.008], [5.032, 3.47, 6.24], [5.086, 9.47, 6.094], [7.928, 1.781, 10.232], [4.987, 1.985, 3.632], [6.157, 7.065, 4.954], [10.3, 7.996, 4.088], [7.961, 10.578, 3.682], [6.642, 10.03, 9.624], [7.95, 2.186, 2.829], [2.311, 6.629, 2.748]], "Ti": [[6.203, 2.027, 6.669], [7.881, 0.144, 10.749], [8.267, 10.724, 5.692], [6.454, 0.949, 3.246], [6.822, 8.068, 9.844], [5.622, 9.958, 7.76], [1.033, 2.967, 2.254], [0.696, 6.264, 7.108], [3.448, 4.185, 7.067], [8.019, 4.167, 3.456], [3.289, 9.07, 10.104], [9.312, 0.916, 3.053], [9.541, 4.999, 0.496], [0.624, 7.123, 10.465], [0.64, 10.287, 0.932], [9.059, 1.769, 8.65], [5.746, 5.412, 5.616], [4.255, 3.977, 10.637], [3.227, 1.071, 8.292], [1.228, 3.871, 9.131], [4.523, 3.66, 3.092], [5.664, 9.333, 1.549], [2.265, 5.278, 4.22], [5.102, 8.549, 4.568], [9.892, 9.007, 8.726], [4.446, 6.565, 8.609], [3.316, 1.17, 0.677]]}}, "run_times": ["melt and quench on the learned potential PET-MAD-S 1.6 (with VASP's single points, to correct its pressure), 6 runs (98 to 102 atoms): 7,052 to 11,091 s each on 4 vCPUs (AMD EPYC).", "r²SCAN+rVV10 relaxation in VASP, 6 runs (98 to 102 atoms): 688 to 1,070 s each on 16 vCPUs (AMD EPYC, Intel Xeon).", "r²SCAN response to a field in VASP, 4 runs (98 to 102 atoms): 1,358 to 2,950 s each on 16 vCPUs (AMD EPYC, Intel Xeon).", "r²SCAN+rVV10 force constants in VASP, 4 runs (98 to 102 atoms): 827 to 2,425 s each on 16 vCPUs (AMD EPYC).", "r²SCAN+rVV10 elastic constants in VASP, 6 runs (98 to 102 atoms): 1,612 to 3,841 s each on 16 vCPUs (AMD EPYC, Intel Xeon).", "HSE06 levels in VASP, 4 runs (98 to 102 atoms): 274 to 388 s each on 16 vCPUs (AMD EPYC, Intel Xeon).", "r²SCAN optical spectrum in VASP, 4 runs (98 to 102 atoms): 700 to 956 s each on 16 vCPUs (AMD EPYC, Intel Xeon)."]}